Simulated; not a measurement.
{"formula": "TiPtSn", "space_group": "F-43m", "property": "refractive index and optical absorption", "method": {"name": "r²SCAN by independent particles, moved to HSE06's gap, without excitons, local fields, phonons or spin–orbit coupling", "program": "dft", "known_error": "In our tests on 54 crystals with direct gaps over 1.2 eV, it missed the refractive index measured below the gap by 3% on average, while Abbe numbers were about a quarter too high, and absorption near the edge was often only half the measured."}, "notes": ["If p, d or f levels of Pt form a band edge, spin–orbit coupling mixes them, which can brighten a weak or forbidden transition, though not one that parity forbids.", "The onsets share the error of HSE06's gap. In our tests on nine compounds of Pd, Pt or Ir without moments, none an oxide, fluoride or chloride, HSE06 missed the measured gap by 0.3 eV on average, either way.", "Coordinates of k are in the reciprocal axes of the conventional cell.", "The remaining notes are on the crystal's structure and ground state.", "In an intermetallic compound, boride, carbide or silicide of a transition metal, the gap in r²SCAN can be too wide as well as too narrow.", "With spin–orbit coupling a gap in r²SCAN is usually too narrow, so it needn't be nearer the real one than the gap without."], "caution": "Some of these results are doubtful; see the notes after them.", "values": {"refractive_index_at_long_wavelengths": 4.03, "electronic_permittivity": 16.3, "refractive_index_at_589_nm": 5.76, "abbe_number": null, "onset_of_direct_absorption_at_1_per_μm_eV": 2.18, "onset_above_band_gap_eV": 0.87, "onset_of_direct_absorption_at_10_per_μm_eV": 2.24, "direct_absorption_at_589_nm_per_μm": 0, "efficiency_of_an_ideal_solar_cell_0.5_μm_thick_by_direct_absorption_percent": 9.9}, "structure": {"cell": {"a": 6.188}, "sites": [["Ti", "4a", 0, 0, 0], ["Pt", "4c", 0.25, 0.25, 0.25], ["Sn", "4b", 0.5, 0.5, 0.5]], "relaxed_in": "r²SCAN", "starting_structure": "a measured one from the Crystallography Open Database"}, "ground_state": {"method": "r²SCAN", "program": "dft", "energy_above_hull_meV_per_atom": 0, "magnetic_order": "none"}, "notes_on_the_results": {"notes": ["Every transition is moved up by 0.51 eV, which makes the least direct gap 2.18 eV, as in HSE06. The band gap in HSE06 is 1.31 eV, and without phonons nothing is absorbed between the two.", "The transition across r²SCAN's least direct gap, at a point near k = (0.29, 0.29, 0), is weak: its Kane energy 2|p|²/m is 0.05 eV, as a mean over polarisations. The first transition at that point whose mean Kane energy is 1 eV or more lies 1.92 eV higher. But absorption is strong just above that gap, so the transition across the least direct gap doesn't describe the edge.", "Up to 9 eV, the mean ε₂, smoothed, has 6 peaks, of which the lowest in energy and the most prominent are 51 at 2.6 eV, 20 at 4.5 eV, 15 at 5.6 eV and 13 at 6.5 eV.", "The index rises by 1.9373 from 656 to 486 nm, for an Abbe number of 2.5, which doesn't count, since the crystal absorbs at or near those wavelengths.", "Sunlight (AM1.5G) offers 35.6 mA/cm² above the band gap of 1.31 eV, of which a film 500 nm thick on a mirror, with no reflection at its front, absorbs 10.9. With only the radiative loss of a perfect absorber with that gap, a film's efficiency would be 9.9%. That counts only direct absorption. With so indirect a gap a real film also absorbs with a phonon's help, as silicon does, and could be far more efficient.", "Spin–orbit coupling, which is left out, narrows the least direct gap by 0.13 eV, and may move the onsets by as much. The absorption at 589 nm could then be much stronger."]}, "run_times": {"this_property": ["HSE06 single point with band energies (3 atoms, 6×6×6 k-mesh, bands at 1 k-point): 18 s on 16 vCPUs (AMD EPYC).", "r²SCAN single point with independent-particle optics, 2 runs (3 atoms, 7×7×7 k-mesh): 6 s (1 k-point for the optics, 16 empty bands) and 13 s (23 empty bands) on 4 vCPUs (Intel Xeon).", "Together these used 6.1 vCPU-minutes."]}}